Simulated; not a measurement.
{"formula": "LuFe4B", "space_group": "P6/mmm", "property": "relaxed structure and formation energy", "method": {"name": "r²SCAN", "program": "dft", "known_error": "On magnetic metals in our tests, it missed measured formation enthalpies by 0.08 eV per atom and volumes by 2% on average. Its competing phases and elements may have used one too. Put on one zero, their energies agreed within 0.13 meV per atom in nine of ten, but about one magnetic run in fifty ended in another state."}, "notes": ["A learned potential took the relaxation's first steps, and DFT finished it. No distortion of lower symmetry was looked for, except any that an order of spins or orbitals brings, so the crystal may be unstable against one.", "The hull is built from a list of measured and predicted phases of these elements, in the same method. Most of those were relaxed by a learned potential and then loosely by DFT, which in a few left the potential's cell as it was.", "In our tests the cohesive energies of 22 transition metals missed by 0.4 eV per atom on average, and a compound carries its elements' errors in proportion.", "The states at the Fermi level are averaged over about 0.1 eV.", "A label such as Lu1 counts that element's sites, in the structure's order.", "Our list of phases has no other structure of this formula, so none was compared.", "r²SCAN puts the magnetic metals Cr, Fe and Co too low in energy beside many of their compounds, so one that has been made can seem unstable, most of all where that element is among its competing phases. In our tests, the formation energies of CoSb, Co₂P, Zr₂Co, HfCo₂, FeGe, FeSi and Cr₃Si lay about 0.1 to 0.2 eV per atom above measured ones, but those of Pt's alloys with Cr or Fe (CrPt₃, FePt, FePt₃ and Fe₃Pt) lay about as far below.", "r²SCAN can give a metal moments that are too large, or that the real one lacks, and can choose the wrong order."], "structure": {"cell": {"a": 5.013, "c": 7.022}, "sites": [["Lu", "1a", 0, 0, 0], ["Lu", "1b", 0, 0, 0.5], ["Fe", "2c", "1/3", "2/3", 0], ["Fe", "6i", 0.5, 0, 0.2848], ["B", "2d", "1/3", "2/3", 0.5]], "relaxed_in": "r²SCAN", "before_relaxation": {"source": "a calculated one from the Materials Project", "space_group": "P6/mmm", "cell": {"a": 5.001, "c": 7.008}, "sites": [["Lu", "1a", 0, 0, 0], ["Lu", "1b", 0, 0, 0.5], ["Fe", "2c", "1/3", "2/3", 0], ["Fe", "6i", 0.5, 0, 0.2858], ["B", "2d", "1/3", "2/3", 0.5]]}}, "values": {"formation_energy_eV_per_atom": -0.188, "energy_above_hull_meV_per_atom": 34, "cohesive_energy_eV_per_atom": 5.05, "band_gap_eV": 0.0, "states_at_fermi_level_per_eV_per_atom": 0.36, "unenhanced_sommerfeld_coefficient_mJ_per_K2_per_mol_of_atoms": 0.85, "density_g_per_cm3": 8.89, "volume_Å3_per_atom": 12.73, "magnetic_order": "ferromagnetic", "kind_of_order_is_decided_in_this_method": true, "net_moment_μB_per_formula_unit": 8.39, "dimensions_of_bonding": 3, "is_polar": false, "nearest_neighbours_Å": {"Fe–B": 2.09, "Fe–Fe": 2.47, "Lu–B": 2.89, "Lu–Fe": 2.89}, "neighbours": {"Lu1": "18 Fe (6 at 2.89 and 12 at 3.21 Å) and 2 Lu at 3.51 Å", "Lu2": "6 B at 2.89 Å, 12 Fe at 2.93 Å and 2 Lu at 3.51 Å", "Fe1": "9 Fe (6 at 2.47 and 3 at 2.89 Å) and 3 Lu at 2.89 Å", "Fe2": "2 B at 2.09 Å (88° apart), 6 Fe (2 at 2.47 and 4 at 2.51 Å) and 4 Lu (2 at 2.93 and 2 at 3.21 Å) [1 more Fe at 3.02 Å]", "B": "6 Fe at 2.09 Å and 3 Lu at 2.89 Å [BFe₆Lu₃ tricapped trigonal prism]"}, "lowest_mixture_of_other_formulas": [{"formula": "Lu6Fe23", "space_group": "Fm-3m", "share_of_atoms": 0.403, "formation_energy_eV_per_atom": -0.074, "structure_is_from": "the Materials Project"}, {"formula": "Fe", "share_of_atoms": 0.347}, {"formula": "LuB2", "space_group": "P6/mmm", "share_of_atoms": 0.25, "formation_energy_eV_per_atom": -0.769, "structure_is_from": "the Materials Project"}], "energy_above_that_mixture_meV_per_atom": 34}, "measured": ["Measured: saturation moment per atom 0.87 μB (CeCo4B type, 4.2 K)."], "notes_on_the_results": {"notes": ["The formation energy is relative to hcp Lu (ferromagnetic in r²SCAN, unlike the real metal; the moments lower it by about 25 meV per atom), ferromagnetic bcc Fe and α-rhombohedral B.", "The relaxed crystal is itself among the listed phases, one from the Materials Project, and the Materials Project or the COD lists a sample in its space group."]}, "run_times": {"relaxation_and_ground_state": ["r²SCAN single point, 16 runs: from 7 s (12 atoms, 384 k-points, light settings) to 4.7 min (12 atoms, 384 k-points, spin-polarised, light settings) on 4 vCPUs, summing to 12 min.", "r²SCAN single point, 2 runs (12 atoms, spin-polarised): 11 s (700 k-points) and 18 s (384 k-points, light settings) on 16 vCPUs (AMD EPYC).", "r²SCAN relaxation (12 atoms, 384 k-points, spin-polarised, 7 steps): 42 s on 4 vCPUs (Intel Xeon 6975P-C).", "r²SCAN relaxation, 3 runs (spin-polarised): from 16 s (12 atoms, 700 k-points, 4 steps) to 45 s (24 atoms, 120 k-points, 7 steps) on 16 vCPUs, summing to 95 s.", "r²SCAN single point, 3 runs (12 atoms, 384 k-points, spin-polarised, light settings): 35 to 73 s each on 4 vCPUs (AMD EPYC), summing to 3.0 min.", "r²SCAN single point (12 atoms, 384 k-points, spin-polarised, light settings): 83 s on 16 vCPUs (AMD EPYC).", "r²SCAN single point with band energies (12 atoms, 700 k-points, bands at 146 k-points, spin-polarised): 75 s on 4 vCPUs (Intel Xeon Platinum 8375C).", "Together these used 2.0 vCPU-hours."]}}